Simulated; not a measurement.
{"formula": "CuGaS2", "space_group": "I-42d", "property": "the electronic and static permittivities, Born charges and optical vibrations at Γ", "method": {"name": "the dielectric response, starting from the crystal as relaxed in BLYP", "program": "our DFT code", "run_in": "BLYP", "as_run": ["Our DFT code calculated the response to a field and the vibrations at Γ by perturbation theory in BLYP, for the relaxed crystal. The k-mesh may be coarse for the vibrations. It wasn't refined further, since a small error in their forces would change the static permittivity by under 4%."], "by_quantity": ["birefringence: BLYP, of the electrons alone, at long wavelengths; in size", "refractive index: BLYP, of the electrons alone, at long wavelengths"], "in_general": "Perturbation theory gives the electronic permittivity and, except in most magnets, the Born charges. Where it can't take the ground state's functional, another stands in. Harmonic vibrations give the ions' part. Against measurements, r²SCAN's electronic permittivity was typically 5% off (HSE06's 2%), at worst 31% high or 66% low, and the top frequency 3%. Across 120 crystals, r²SCAN's static permittivity was typically 4% off below 20, and 21% above. Our DFT code gives the electrons' response and force constants. A repeat uses VASP. Our own scripts take slopes where runs give only forces or Berry phases, impose symmetry and sum rules, find the modes, and apply Gonze and Lee's formulas.", "caveats": ["In our tests r²SCAN's ε∞ was 7% above measurement in GaAs, but 29% in Cu₂O, whose band edge has d states."]}, "notes": ["Our DFT code calculated the response to a field and the vibrations at Γ by perturbation theory in BLYP, for the relaxed crystal. The k-mesh may be coarse for the vibrations. It wasn't refined further, since a small error in their forces would change the static permittivity by under 4%."], "caution": "Some of these results are doubtful; see the notes after them.", "structure": {"cell": {"a": 5.484, "c": 10.842}, "sites": [["Cu", "4a", 0, 0, 0], ["Ga", "4b", 0, 0, 0.5], ["S", "8d", 0.2506, 0.25, 0.125]], "relaxed_in": "BLYP", "starting_structure": "a measured one from the Crystallography Open Database"}, "values": {"electronic_permittivity": 9.73, "static_permittivity": 13.2, "refractive_index": 3.119, "birefringence": 0.036, "lowest_optical_vibration_at_Γ_in_cm⁻¹": 78, "highest_vibration_at_Γ_without_the_longitudinal_shift_in_cm⁻¹": 315, "highest_vibration_at_Γ_with_the_longitudinal_shift_in_cm⁻¹": 340}, "notes_on_the_results": {"notes": ["Electronic permittivity ε∞, with the ions held: 9.65 in the plane of a and b and 9.88 along c, with a mean of 9.73. Well below the gap and above the vibrations, the mean gives a refractive index of 3.119, and the birefringence is 0.036, with the higher index for a field along c. In BLYP, whose gaps are usually too narrow, the least direct gap is only 0.36 eV, so the index and the figures that follow from it may be too large. In our tests r²SCAN's ε∞ was 7% above measurement in GaAs, but 29% in Cu₂O, whose band edge has d states.", "Born charges in e, as means over directions: Cu +0.99, Ga +2.78, S −1.88 (principal values −2.90, −1.55 and −1.20).", "Static permittivity, with the ions free and the cell held: 12.8 in the plane of a and b and 13.8 along c, with a mean of 13.2. Of the 3.42 that the ions add to the mean, 1.01 comes from the vibration at 286 cm⁻¹ (kinetic energy 65% S and 34% Ga), 0.85 from that at 218 cm⁻¹ (74% S, 14% Ga and 12% Cu) and 0.64 from that at 230 cm⁻¹ (82% S and 10% Cu). The polar vibrations' mean frequency, weighted by what each adds and taken over inverse squares, is 248 cm⁻¹. That leaves out those under 148 cm⁻¹, which together add only 0.10.", "Optical vibrations at Γ, without the longitudinal shift, in cm⁻¹: 78* (×2), 89*, 94, 110* (×2), 148* (×2), 182, 218*, 230* (×2), 262, 268, 286* (×2), 302, 305* (×2), 309, 315*. Those marked * are infrared-active. The lowest one's kinetic energy is 83% Cu and 10% S, and the highest one's 85% S and 14% Ga. With the field that a long polar wave brings, the highest frequency in any direction is 340 cm⁻¹, and that vibration's kinetic energy is 79% S and 21% Ga."], "on_the_method": {"caveats": ["In BLYP, whose gaps are usually too narrow, the least direct gap is only 0.36 eV, so the index and the figures that follow from it may be too large."]}}, "run_times": {"this_calculation": ["Our DFT code, BLYP DFPT Γ-point phonons, permittivity and Born charges with their ground state (8 atoms, 245 k-points): 17 min on 16 vCPUs (AMD EPYC).", "Our DFT code, BLYP DFPT permittivity and Born charges with their ground state (8 atoms, 972 k-points, 8,064-point non-uniform k-mesh for the field's response in a reduced basis): 7.8 min on 32 vCPUs (AMD EPYC).", "Together these used 8.6 vCPU-hours."]}}